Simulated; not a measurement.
{"formula": "Zn3BeO4", "space_group": "Pmn2_1", "property": "point defect", "of": {"defect": "Al on Zn's site", "site": ["Zn", "4b", 0.2476, 0.3283, 0.4979]}, "method": {"name": "r²SCAN supercell at one k-point, searched from several starting structures in PBEsol, relaxed in VASP, given its energies by single points in our DFT code, corrected for its size, and set against HSE06's band edges", "program": "VASP 6.6.1 for the supercells' structures, with our DFT code for their energies, our DFT code for the band edges and the permittivity, and pydefect 0.10.1 for the correction", "known_error": "Twenty donors' levels were 0.15 eV from measured ones on average, but the seven deeper than 0.1 eV were 0.4 off and the worst 1.4; formation energies were 0.5 eV off for Schottky and Frenkel pairs, nearly all in halides, and a like calculation of neutral oxygen vacancies was 0.8 eV off. All those tests but the oxygen vacancies' had VASP's energies for the supercells, and not our DFT code's. The cells weren't relaxed again in our DFT code, which would usually change the energies only slightly."}, "notes": ["Charges from +1 to −1 were calculated, in a supercell of 64 atoms whose images lie 9.6 Å apart. There, at one mean-value k-point, away from Γ, VASP relaxed twelve defect structures with PBEsol, and then, with r²SCAN, the best at each charge that the defect held. A relaxation stops, often at its first step in the second functional, once it is predicted to gain under 4 meV more in the first or 8 meV in the second, and that gain is counted. One that runs out of steps may have up to 50 meV left. The size correction (after Kumagai and Oba) uses a static permittivity of 8.3 to 9.0 by axis. Of two sites it is on the one that is lowest at a charge of +1, by 0.13 eV in PBEsol. Its other charges were started only there, and on another site its levels may differ.", "The remaining notes are on the crystal's structure and ground state.", "The gap of an oxide of Zn, Cd, In or tetravalent Sn in r²SCAN is often half the real one."], "caution": "Some of these results are doubtful; see the notes after them.", "structure": {"cell": {"a": 6.163, "b": 5.35, "c": 5.011}, "sites": [["Zn", "2a", 0, 0.1536, 0], ["Zn", "4b", 0.2476, 0.3283, 0.4979], ["Be", "2a", 0, 0.8273, 0.4966], ["O", "2a", 0, 0.1199, 0.6066], ["O", "2a", 0, 0.8229, 0.1689], ["O", "4b", 0.2231, 0.6817, 0.6047]], "relaxed_in": "r²SCAN", "starting_structure": "a calculated one from the Alexandria database"}, "values": {"host_band_gap_eV": 3.48, "stable_charges": [1, 0], "further_charges_may_be_stable": true, "transition_levels": [{"charges": "+1/0", "above_valence_band_eV": 3.43, "below_conduction_band_eV": 0.06, "kind": "shallow donor"}], "formation_energy_with_fermi_level_at_valence_band_top_eV": {"+1": -2.42, "0": 1.01}, "formation_energy_with_fermi_level_in_mid_gap_eV": -0.67, "growth_for_these_energies": {"favours_the_defect": "most", "chemical_potentials_from_elements_at_0_K_eV": {"Al": -3.59, "Zn": 0.0}, "in_equilibrium_with": ["the phases into which the crystal would decompose, in its place", "elemental Zn", "solid ZnO from the Materials Project", "solid ZnAl₂O₄ from the Materials Project"]}}, "ground_state": {"method": "r²SCAN", "program": "our DFT code", "energy_above_hull_meV_per_atom": 23, "magnetic_order": "none"}, "notes_on_the_results": {"notes": ["Aligned by the mean electrostatic potential, HSE06's valence-band top lies 0.93 eV below r²SCAN's, and its conduction-band bottom 0.34 eV above r²SCAN's, whose gap is 2.22 eV with the supercell's settings. Unless it is said below, a deep level stays put while those edges move, so its depth changes by that edge's shift.", "The formation energies and levels are from single points in our DFT code with r²SCAN, at the same k-point, on the structures that VASP relaxed: the perfect cell's and the defect's at a charge of +1. The elements' energies are our DFT code's too, as the chemical potentials are. The structures, the spins, the orbitals that decide which states count and the band masses are VASP's. So are r²SCAN's own gap and band edges above. Any other structure's energy is VASP's, plus the two codes' difference at the nearest of those charges.", "The level (+1/0) is shallow: no deeper state of its electron was found by a search that began in PBEsol, and a hydrogen-like model with a calculated band mass of 0.3 free-electron masses binds it by roughly 0.055 eV.", "At a charge of +1, it has 4 O at 1.79 Å, where Zn had 4 O at 1.95 to 1.98 Å.", "These energies put the crystal 23 meV per atom above its competing phases of other formulas, which is within the functional's error, so it is taken as level with them, which narrows the chemical potentials' range or fixes them.", "At a charge of −1 the extra electrons spread widely from each of the search's usual starting structures that settled in PBEsol, whose conduction band lies too low. So four distorted starting structures were relaxed again at a k-point where that band lies 0.91 eV higher. The lowest structure that kept those electrons localised was relaxed in r²SCAN at the usual k-point, but gave no such state there. A DX centre isn't ruled out.", "O₂ is taken as no richer than at 1000 K and 1 bar, and all else is at 0 K. With the Fermi level less than 2.42 eV above the valence-band top its energy is below zero, so it would form until it had pushed the Fermi level back.", "Only the nearest neighbours are listed, so longer bonds may be left out. HSE06 often makes so wide a gap too narrow, by a few tenths of an eV or, in the widest, by over 2 eV, so levels may lie further from one edge or both than is given, and one just inside the true gap may be missed. The edges' error also passes into the formation energies of charged states, and of those with a shallow or localised carrier.", "The remaining notes are on the crystal's structure and ground state.", "Learned potentials relaxed some other structures of this formula and put them higher, and DFT didn't calculate them, so one may still be lower."]}, "run_times": {"this_property": ["Our DFT code, r²SCAN single point (16 atoms, 72 k-points): 12 s on 4 vCPUs (AMD EPYC).", "Our DFT code, HSE06 single point (16 atoms, 64 k-points): 37 s on 16 vCPUs (AMD EPYC).", "Our DFT code, r²SCAN single point with band energies (16 atoms, 108 k-points, bands at 4 k-points): 17 s on 4 vCPUs (AMD EPYC).", "Our DFT code, r²SCAN DFPT Γ-point phonons, permittivity and Born charges with their ground state (16 atoms, 96 k-points, further k-points of its own for the field's response): 62 s on 16 vCPUs (AMD EPYC).", "pydefect, finite-size charge corrections, 12 runs: 2 to 3 s each on 4 vCPUs (AMD EPYC), summing to 26 s.", "Our DFT code, r²SCAN single point, 2 runs (64 atoms, 1 k-point): 11 s (charged cell) and 39 s on 4 vCPUs (Intel Xeon).", "Its runs, timed or not, include those on the perfect crystal, and any on an element, but not those behind its hull of competing phases."]}}